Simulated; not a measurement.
{"formula": "NaTl3Cl6", "space_group": "P2_1/c", "property": "Bader charges", "method": {"name": "r²SCAN+rVV10, with Bader's analysis of the density", "program": "our DFT code", "known_error": "In our tests on over 100 crystals, our DFT code's and VASP's mean charges of an element differed by 0.01 e in the median, and by about 0.3 e at most, in perchlorates, where our DFT code's match a calculation with all the electrons."}, "notes": ["Sites are numbered by element in the order of the structure's list, and are given only where an element's atoms differ by 0.05 e or more.", "A Bader charge is not an oxidation state: in a salt it's usually smaller, and in an alloy it also counts how the atoms share the space.", "Our own script averages the atoms' charges, and gives any maximum of the density on a bond between two like atoms of a non-metal or metalloid to those atoms.", "The values leave out spin–orbit coupling.", "The remaining notes are on the crystal's structure and ground state.", "The gap of a halide in r²SCAN+rVV10 is typically 25 to 35% too narrow, by our tests."], "structure": {"cell": {"a": 7.05, "b": 7.496, "c": 12.489, "beta": 123.75}, "sites": [["Na", "2a", 0, 0, 0], ["Tl", "2d", 0.5, 0, 0.5], ["Tl", "4e", 0.2254, 0.0747, 0.7502], ["Cl", "4e", 0.1567, 0.1859, 0.4615], ["Cl", "4e", 0.279, 0.7042, 0.4622], ["Cl", "4e", 0.3387, 0.0092, 0.2556]], "relaxed_in": "r²SCAN+rVV10", "starting_structure": "a calculated one from the Alexandria database"}, "values": {"mean_charges_e": {"Na": 0.88, "Tl": 0.99, "Cl": -0.64}, "charges_of_unlike_sites_e": {"Tl1": 1.42, "Tl2": 0.77}, "mean_basin_volumes_Å3": {"Na": 8.8, "Tl": 26.5, "Cl": 31.0}}, "ground_state": {"method": "r²SCAN+rVV10", "program": "our DFT code", "energy_above_hull_meV_per_atom": 1, "magnetic_order": "none"}, "run_times": {"this_property": ["Our DFT code, r²SCAN+rVV10 single point with Bader charges (20 atoms, 72 k-points): 17 s on 16 vCPUs (Intel Xeon)."]}}